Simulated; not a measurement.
{"material": "P4/mmm PdHg(101) on Cmcm NbB(010)", "family": "joints between two conductors", "design": {"substrate": "NbB", "film": "PdHg", "fit": 1}, "method": "One abrupt interface between two stoichiometric slabs in vacuum, at 0 K, with the film strained to the substrate. Indices are on the axes of each space group's standard setting. Each crystal was relaxed beforehand in r²SCAN+rVV10 in VASP. The learned potential PET-MAD ranked its faces and endings, and with D3 chose the arrangement, and but for magnetic metals and some other magnets set the film's thinning and inner displacements and each slab's far face, which DFT holds as they are. r²SCAN+rVV10 in our DFT code (PAW, 480 eV, dipole correction) relaxed up to 6 Å on each side of the interface, and the same atoms of each slab alone, for up to three pairs of endings. The values are those of the pair with the highest work of separation less the cost of its two cuts, which is the potential's less what the bare slabs gain in DFT.", "check_against_measurements": {"summary": "The works were compared with published values for 30 pairs. The 6 pairs of solid elements, whose values rest on estimated surface energies, were 0.27 J/m² off (root mean square), but the 24 of a metal on a carbide, nitride or boride, mostly measured as liquid drops and then raised by 28% (the median by which the solid metals' calculated surface energies exceed their liquids' measured surface tensions), were 1.3 J/m² too high on average, and their differences hardly beat predicting none (1.15 against 1.26 J/m²). The work functions of 41 faces, nearly all of elements, were 0.31 eV off, and 0.11 eV too low on average. Works between other compounds, and the distance, are unchecked. About a fifth of the library was added after this comparison: most of its magnets, ordered alloys and semimetals, every crystal of over 24 atoms, and those with Pr, Nd or a noble gas.", "properties": {"work of separation": {"bar": "missed, with an error in a change of 1.18 J/m², against a bar of 0.45 and 1.44 for predicting no change", "least_change_taken_as_resolved": "1.45 J/m²"}, "contact potential": {"bar": "missed, with an error in a change of 0.41 eV, against a bar of 0.30 and 0.82 for predicting no change", "least_change_taken_as_resolved": "0.45 eV"}}}, "warnings": ["Nothing tests how far the two crystals would react in time, or whether this interface could be grown. Other faces, endings or oxygen contents can give very different values."], "caution": "Some of these results are doubtful; see the notes after them.", "substrate": {"formula": "NbB", "space_group": "Cmcm", "lattice_lengths_A": [3.292, 8.725, 3.164], "face": "(010)", "cells_in_the_ending": 1, "outer_planes_before_relaxing": "Nb, B at 0.8 Å, B at 1.8 Å, Nb at 2.5 Å", "on_the_relaxed_bare_face": "each element's outermost atom lies at a depth of 0.0 Å for Nb and 0.8 Å for B", "bare_work_function_eV": 4.08}, "film": {"formula": "PdHg", "space_group": "P4/mmm", "lattice_lengths_A": [3.03, 3.03, 3.791], "face": "(101)", "cells_in_the_ending": 1, "outer_planes_before_relaxing": "PdHg, PdHg at 2.4 Å", "on_the_relaxed_bare_face": "each element's outermost atom lies at a depth of 0.0 Å for Hg and 0.3 Å for Pd", "note": "The lattice lengths are the unstrained crystal's, and the bare levels the strained film's.", "bare_work_function_eV": 4.7}, "fit": "2 cells of PdHg(101) on 3 of NbB(010), with [010] along [001], in 31.3 Å² and 56 atoms; the film is strained by +4.4% and +1.8% in the plane and −3.1% along its normal", "values": {"work_of_separation_J_per_m2": 3.43, "shortest_distance_across_A": 2.47, "contact_potential_eV": 0.62}, "standard_errors": {}, "definitions": {"work_of_separation_J_per_m2": "The energy to part the interface into two relaxed slabs, with the film still strained.", "shortest_distance_across_A": "The shortest distance between an atom of the substrate and one of the film.", "contact_potential_eV": "The film's work function less the substrate's, on the bare faces that join."}, "search": ["the learned potential PET-MAD, with D3's dispersion, relaxed 32 placings, and has a work of separation of 3.38 J/m² for this one", "NbB ends, before relaxing and in one cell of its face, in Nb, B at 0.8 Å, B at 1.8 Å, Nb at 2.5 Å", "PdHg ends, before relaxing and in one cell of its face, in PdHg, PdHg at 2.4 Å", "PdHg's (101) is (111) on the fcc-like axes that are often used for it"], "other_endings": [], "bonding": "shortest distance across 2.47 Å (Pd–B, the film's atom first); contacts within 1.17 times their covalent radii and 0.7 Å of both atoms' shortest: Pd–B 3.2 per nm² at 2.47 Å, Pd–Nb 16.0 per nm² at 2.54–2.86 Å, Hg–Nb 12.8 per nm² at 2.95–2.96 Å", "structure": {"cell_A": [[3.164, 0.0, 0.0], [0.0, 9.877, 0.0], [0.0, 0.0, 35.84]], "symbols": "Nb B B Nb Nb B B Nb Nb B B Nb Nb B B Nb Nb B B Nb Nb B B Nb Nb B B Nb Nb B B Nb Nb B B Nb Pd Hg Pd Hg Pd Hg Pd Hg Pd Hg Pd Hg Pd Hg Pd Hg Pd Hg Pd Hg", "substrate_atoms": 36, "positions_from_the_learned_potential_A": [[0.79, 9.88, 6.52], [2.37, 1.64, 7.26], [0.79, 1.64, 8.25], [2.37, 9.87, 9.01], [0.79, 1.65, 10.82], [2.37, 3.29, 11.58], [0.79, 0.0, 12.6], [2.37, 1.64, 13.35], [0.79, 9.87, 15.2], [2.37, 1.65, 15.95], [0.79, 1.67, 16.89], [2.38, 3.3, 17.72], [0.79, 3.29, 6.52], [2.37, 4.93, 7.26], [0.79, 4.94, 8.25], [2.37, 3.29, 9.01], [0.79, 4.94, 10.82], [2.37, 6.58, 11.58], [0.79, 3.29, 12.6], [2.37, 4.94, 13.34], [0.79, 3.29, 15.16], [2.37, 4.93, 15.93], [0.79, 4.91, 16.88], [2.38, 6.55, 17.71], [0.79, 6.58, 6.52], [2.37, 8.23, 7.26], [0.79, 8.23, 8.25], [2.37, 6.58, 9.01], [0.79, 8.23, 10.82], [2.37, 9.88, 11.58], [0.79, 6.58, 12.6], [2.37, 8.23, 13.36], [0.79, 6.59, 15.19], [2.37, 8.23, 15.99], [0.79, 8.23, 16.94], [2.37, 0.03, 17.73], [2.37, 6.16, 29.06], [0.79, 3.75, 29.32], [2.37, 4.11, 26.89], [0.79, 6.63, 26.87], [2.37, 7.08, 24.61], [0.79, 4.61, 24.61], [2.37, 5.13, 22.33], [0.78, 7.53, 22.17], [0.8, 8.06, 19.38], [0.79, 5.35, 19.92], [2.37, 1.22, 29.06], [0.79, 8.69, 29.32], [2.37, 9.05, 26.89], [0.79, 1.69, 26.87], [2.37, 2.14, 24.61], [0.79, 9.55, 24.61], [2.37, 0.06, 22.33], [0.79, 2.57, 22.45], [2.37, 3.07, 20.25], [0.79, 0.77, 20.07]], "relaxed_positions_A": [[0.79, 9.88, 6.52], [2.37, 1.64, 7.26], [0.79, 1.64, 8.25], [2.37, 9.87, 9.01], [0.79, 1.65, 10.82], [2.37, 3.29, 11.58], [0.79, 0.0, 12.6], [2.37, 1.64, 13.34], [0.79, 9.86, 15.21], [2.37, 1.65, 15.97], [0.79, 1.67, 16.91], [2.37, 3.29, 17.76], [0.79, 3.29, 6.52], [2.37, 4.93, 7.26], [0.79, 4.94, 8.25], [2.37, 3.29, 9.01], [0.79, 4.94, 10.82], [2.37, 6.58, 11.58], [0.79, 3.29, 12.6], [2.37, 4.94, 13.34], [0.79, 3.29, 15.17], [2.37, 4.93, 15.96], [0.79, 4.9, 16.9], [2.37, 6.55, 17.74], [0.79, 6.58, 6.52], [2.37, 8.23, 7.26], [0.79, 8.23, 8.25], [2.37, 6.58, 9.01], [0.79, 8.23, 10.82], [2.37, 9.88, 11.58], [0.79, 6.58, 12.6], [2.37, 8.23, 13.34], [0.79, 6.59, 15.2], [2.37, 8.22, 16.0], [0.79, 8.22, 16.93], [2.37, 0.01, 17.74], [2.37, 6.18, 29.08], [0.78, 3.77, 29.33], [2.37, 4.14, 26.9], [0.79, 6.65, 26.89], [2.37, 7.11, 24.63], [0.79, 4.64, 24.63], [2.37, 5.19, 22.4], [0.79, 7.61, 22.18], [0.79, 8.17, 19.4], [0.79, 5.46, 20.0], [2.37, 1.24, 29.08], [0.78, 8.71, 29.33], [2.37, 9.07, 26.9], [0.79, 1.71, 26.89], [2.37, 2.17, 24.63], [0.79, 9.57, 24.63], [2.37, 0.11, 22.34], [0.79, 2.59, 22.46], [2.37, 3.22, 20.3], [0.79, 0.92, 20.06]], "largest_force_eV_per_A": 0.013}, "notes_on_the_results": {"warnings": ["The joined cell has rearranged, moving an atom of Pd in PdHg by 1.7 Å, and another search could end elsewhere."]}, "run_times": ["structure search with the learned potential PET-MAD and D3 (56 atoms): 94 s on 16 vCPUs (AMD EPYC).", "r²SCAN+rVV10 relaxation of a slab in our DFT code, 3 runs (20 to 56 atoms): 30 to 100 s each on 16 vCPUs (AMD EPYC).", "r²SCAN+rVV10 single point of a slab in our DFT code, 3 runs (20 to 56 atoms): 17 to 73 s each on 16 vCPUs (AMD EPYC)."]}